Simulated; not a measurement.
{"reaction": "Si(NMe2)3(OEt) → Si(NMe2)3(OH) + C2H4", "what": "Loss of an alkene from OEt in tris(dimethylamino)(ethoxy)silane, in the gas", "ligands": {"NMe2": "dimethylamido", "OEt": "ethoxo", "OH": "hydroxo"}, "about": "Each species is calculated as one uncharged molecule in vacuum, in its lowest form found, whatever its form in a real solid, liquid or vapour. Molecules are chosen to fill series, and some have never been made.", "series": ["Loss of an alkene from OEt in M(NMe2)3(OEt), in the gas", "Loss of an alkene from X in Si(NMe2)3X, in the gas", "Loss of an alkene from OEt in Si(OEt)Z3, in the gas"], "method": {"program": "The DFT code, in Gaussian basis sets, with all electrons and scalar relativity (X2C).", "structures": "Shapes, conformers and spins were searched with the learned potential OrbMol-v2. The lowest few of each spin were then relaxed in PBE0-D3(BJ), which also gave the harmonic vibrations. That used x2c-TZVPPall on C and H, and the energies' basis on other atoms.", "energies": "Single points on those structures, each with a search for lower electronic states, in x2c-TZVPPall (quadruple zeta from K on) with added diffuse functions, and with no counterpoise correction. Open shells are unrestricted, and so is a singlet where that lowers it. Each species has the spin that is lowest in ωB97M-V, which is the main method. ωB97M(2) is a double hybrid.", "CCSD(T)": "On restricted Hartree–Fock orbitals, in x2c-TZVPPall, plus MP2's change on going to x2c-QZVPPall with added diffuse functions. Hf to Hg instead have cc-pwCVTZ-PP and cc-pwCVQZ-PP, with core potentials. The valence is correlated, with any shells just under it, and the rest is frozen. It isn't extrapolated to a complete basis.", "thermal_terms": "An ideal gas at 1 bar, of rigid rotors with PBE0-D3(BJ)'s unscaled harmonic vibrations. The entropy of modes under about 100 cm⁻¹ is damped by Grimme's formula. Only one conformer counts, so entropies and free energies of floppy molecules are rough. All the methods share these terms, and the spin–orbit shift.", "charges_and_bond_orders": "Intrinsic charges and spin populations come from the DFT code's own form of intrinsic atomic orbitals, and bond orders are Wiberg–Mayer indices in similar orbitals.", "spin_orbit_coupling": "Only degenerate radicals' first-order lowering is counted, from their PBE0 orbitals, or for a free atom from the DFT code's built-in PBE atom."}, "check_against_measurements": "This kind of step is unchecked, as the check had no such case. On 16 measured enthalpies of reductive elimination (of H2, CH4, SiH4 or a halogen, mostly from groups 13 and 14), ωB97M-V is off by a mean of 11 kJ/mol (3.7%), and passes the marks that were set beforehand.", "check_of_the_search": "Of 139 random reactions that were searched again, with 2.5 times the effort and other random starts, 0 of 263 species and 2 of 32 saddles came out over 4 kJ/mol lower. The largest fall in a barrier was 41 kJ/mol (13%). The reaction enthalpies moved by a mean of 0.1 kJ/mol (0.04%). That leaves out 1 whose repeat hadn't ended.", "products_less_reactants": {"enthalpy_at_298_K_kJ_per_mol": {"ωB97M-V": 60.8, "PBE0-D3(BJ)": 71.5, "r²SCAN-D4": 64.8, "ωB97M(2)": 60.9, "CCSD(T)": 55.3}, "agreement": "The 5 values agree on its sign. They span 16 kJ/mol, or 27% of ωB97M-V's.", "its_parts_kJ_per_mol": {"ωB97M-V electronic energy": 73.1, "spin–orbit shift": 0.0, "PBE0-D3(BJ) zero-point energy": -16.0, "heating to 298 K": 3.7}, "PBE0-D3(BJ)_entropy_at_298_K_J_per_mol_K": 171, "ωB97M-V_Gibbs_energy_at_1_bar_kJ_per_mol": {"298 K": 10, "500 K": -26, "700 K": -63}, "D3(BJ)_dispersion's_part_of_PBE0's_value_kJ_per_mol": 15.1}, "barrier": {"path": "One step, in the reactant's spin, in which a hydrogen moves from the alkyl group's second carbon to the ligand's donor atom, whose bond to that group breaks. No other mechanism was searched, and one may be faster.", "search": "It's the lowest found in 48 tries with the learned potential OrbMol-v2, refined in PBE0-D3(BJ). It was followed downhill to both sides in PBE0-D3(BJ) too.", "check_against_measurements": "This kind of step is unchecked, as the check had no such case. A check on 9 measured activation energies (of β-hydride elimination from alkyls of B, Al and Ga, and of the decay of SiH4, Si2H6 and GeH4) missed its marks, as only 5 gave a saddle in PBE0. With ωB97M-V added for such saddles, 9 of the same cases give one, and ωB97M-V is off by a mean of 10 kJ/mol (6.3%), and most on Si2H6, whose saddle lies under its products. Its changes between like molecules are 83% off, and too few are clear for a verdict.", "from_the_separate_reactants_to_the_saddle_without_tunnelling": {"enthalpy_at_298_K_kJ_per_mol": {"ωB97M-V": 267.5, "PBE0-D3(BJ)": 263.6, "r²SCAN-D4": 248.6, "ωB97M(2)": 268.7, "CCSD(T)": 271.0}, "agreement": "The 5 values agree on its sign. They span 22 kJ/mol, or 8% of ωB97M-V's.", "its_parts_kJ_per_mol": {"ωB97M-V electronic energy": 289.7, "spin–orbit shift": 0.0, "PBE0-D3(BJ) zero-point energy": -23.0, "heating to 298 K": 0.9}, "PBE0-D3(BJ)_entropy_at_298_K_J_per_mol_K": 7, "ωB97M-V_Gibbs_energy_at_1_bar_kJ_per_mol": {"298 K": 266, "500 K": 265, "700 K": 264}, "D3(BJ)_dispersion's_part_of_PBE0's_value_kJ_per_mol": 1.1}, "saddle_in_PBE0-D3(BJ)": {"imaginary_wavenumber_cm⁻¹": 1950, "breaking": [{"bond": "C–H", "length_Å": 1.369, "order": 0.42}, {"bond": "O–C", "length_Å": 1.927, "order": 0.44}], "forming": [{"bond": "O–H", "length_Å": 1.289, "order": 0.35}], "moving_hydrogen's_intrinsic_charge_e": 0.34, "centre's_intrinsic_charge_e": 1.56, "atoms_Å": "Si 0.000 0.000 0.000; C 0.767 -2.295 -1.305; N 0.803 -0.858 -1.246; C 1.784 -0.266 -2.117; H 1.714 -2.752 -0.981; H 0.573 -2.642 -2.328; H -0.026 -2.684 -0.666; H 1.592 -0.535 -3.164; H 2.807 -0.598 -1.879; H 1.752 0.820 -2.037; C 2.290 -0.336 1.520; N 0.873 -0.082 1.480; C 0.382 0.568 2.667; H 2.880 0.587 1.624; H 2.546 -0.984 2.368; H 2.610 -0.838 0.607; H -0.698 0.711 2.605; H 0.585 -0.037 3.560; H 0.847 1.552 2.828; C -1.803 -1.675 1.335; N -1.553 -0.653 0.353; C -2.628 -0.517 -0.598; H -0.943 -1.784 1.994; H -2.680 -1.429 1.948; H -2.002 -2.653 0.870; H -3.564 -0.225 -0.102; H -2.393 0.243 -1.343; H -2.824 -1.457 -1.134; C -1.893 3.189 -1.081; C -1.366 2.875 0.181; O -0.169 1.547 -0.539; H -0.995 2.180 -1.301; H -2.893 2.850 -1.322; H -1.554 4.091 -1.576; H -0.579 3.466 0.630; H -1.898 2.215 0.854"}}, "rates": {"method": "Transition-state theory for this one path, with no tunnelling or recrossing. It's capped where the step or its reverse would outrun the collisions of hard spheres 5 Å across. It's the forward rate alone, in the high-pressure limit, so a small molecule at a reactor's pressure can be far slower, and a surface far faster. The rates aren't checked against measurements, and an error of 10 kJ/mol changes one 8-fold at 300 °C. The methods share their entropies, whose error can be tenfold too, and isn't in the spread.", "200 °C": {"log10_of_the_rate_per_s": {"ωB97M-V": -16.3, "PBE0-D3(BJ)": -15.8, "r²SCAN-D4": -14.2, "ωB97M(2)": -16.4, "CCSD(T)": -16.6}, "spread_across_methods_in_powers_of_ten": 2.5, "in_ωB97M-V": {"set_by": "the saddle", "ΔH_kJ_per_mol": 269, "log10_of_the_prefactor_of_exp(−ΔH/RT)_per_s": 13.4}}, "300 °C": {"log10_of_the_rate_per_s": {"ωB97M-V": -11.0, "PBE0-D3(BJ)": -10.7, "r²SCAN-D4": -9.3, "ωB97M(2)": -11.1, "CCSD(T)": -11.3}, "spread_across_methods_in_powers_of_ten": 2.0, "in_ωB97M-V": {"set_by": "the saddle", "ΔH_kJ_per_mol": 269, "log10_of_the_prefactor_of_exp(−ΔH/RT)_per_s": 13.5}}, "400 °C": {"log10_of_the_rate_per_s": {"ωB97M-V": -7.3, "PBE0-D3(BJ)": -7.0, "r²SCAN-D4": -5.9, "ωB97M(2)": -7.4, "CCSD(T)": -7.6}, "spread_across_methods_in_powers_of_ten": 1.7, "in_ωB97M-V": {"set_by": "the saddle", "ΔH_kJ_per_mol": 270, "log10_of_the_prefactor_of_exp(−ΔH/RT)_per_s": 13.6}}}, "species": [{"species": "Si(NMe2)3(OEt)", "name": "tris(dimethylamino)(ethoxy)silane", "formula": "C8H23N3OSi", "spin": "singlet", "starts_relaxed": {"by the learned potential": 40, "by DFT, until clearly higher": 2}, "in_PBE0-D3(BJ)": {"bonds_to_the_centre": [{"ligand": "NMe2", "count": 2, "distances_Å": {"Si–N": 1.708}, "bond_order": 0.82, "relaxed_force_constant_N_per_m": 437, "ligand's_intrinsic_charge_e": -0.36}, {"ligand": "NMe2", "count": 1, "distances_Å": {"Si–N": 1.718}, "bond_order": 0.82, "relaxed_force_constant_N_per_m": 420, "ligand's_intrinsic_charge_e": -0.37}, {"ligand": "OEt", "count": 1, "distances_Å": {"Si–O": 1.647}, "bond_order": 0.74, "relaxed_force_constant_N_per_m": 439, "ligand's_intrinsic_charge_e": -0.46}], "angles_degrees": {"N–Si–N": [105, 111, 115], "N–Si–O": [103, 108, 115]}, "centre's_charge_e": {"intrinsic": 1.56, "Bader": 3.18}, "dipole_moment_D": 0.94, "highest_filled_level_eV": -5.91, "orbital_gap_eV": 5.67, "zero_point_energy_kJ_per_mol": 842.1, "entropy_at_298_K_J_per_mol_K": 572, "strongest_harmonic_infrared_bands_[cm⁻¹,km/mol]": [[1028, 395], [1337, 185], [2968, 197], [2976, 328], [3015, 351]], "atoms_Å": "Si 0.000 0.000 0.000; C 1.314 -2.235 -0.857; N 0.938 -0.873 -1.130; C 1.641 -0.289 -2.242; H 2.373 -2.329 -0.574; H 1.153 -2.872 -1.736; H 0.717 -2.643 -0.040; H 1.471 -0.869 -3.158; H 2.729 -0.258 -2.075; H 1.292 0.727 -2.416; C 2.367 0.548 1.318; N 0.935 0.413 1.380; C 0.372 0.956 2.590; H 2.687 1.601 1.342; H 2.846 0.045 2.167; H 2.751 0.102 0.401; H -0.710 0.824 2.602; H 0.783 0.454 3.477; H 0.584 2.029 2.700; C -1.325 -1.754 1.717; N -1.366 -0.837 0.607; C -2.560 -0.970 -0.190; H -0.387 -1.655 2.262; H -2.149 -1.565 2.418; H -1.417 -2.799 1.386; H -3.457 -0.772 0.412; H -2.546 -0.263 -1.018; H -2.663 -1.982 -0.608; C -0.028 3.518 -0.141; C -1.078 2.442 -0.302; O -0.538 1.278 -0.889; H 0.415 3.763 -1.108; H -0.468 4.426 0.277; H 0.769 3.183 0.524; H -1.537 2.211 0.668; H -1.881 2.794 -0.956"}}, {"species": "Si(NMe2)3(OH)", "name": "tris(dimethylamino)(hydroxy)silane", "formula": "C6H19N3OSi", "spin": "singlet", "starts_relaxed": {"by the learned potential": 32, "by DFT, until clearly higher": 2}, "in_PBE0-D3(BJ)": {"bonds_to_the_centre": [{"ligand": "NMe2", "count": 3, "distances_Å": {"Si–N": 1.712}, "bond_order": 0.82, "relaxed_force_constant_N_per_m": 428, "ligand's_intrinsic_charge_e": -0.37}, {"ligand": "OH", "count": 1, "distances_Å": {"Si–O": 1.655}, "bond_order": 0.75, "relaxed_force_constant_N_per_m": 435, "ligand's_intrinsic_charge_e": -0.47}], "angles_degrees": {"N–Si–N": [106, 112, 114], "N–Si–O": [103, 109, 114]}, "centre's_charge_e": {"intrinsic": 1.57, "Bader": 3.18}, "dipole_moment_D": 1.22, "highest_filled_level_eV": -5.99, "orbital_gap_eV": 5.7, "zero_point_energy_kJ_per_mol": 692.0, "entropy_at_298_K_J_per_mol_K": 524, "strongest_harmonic_infrared_bands_[cm⁻¹,km/mol]": [[853, 273], [1028, 422], [2972, 330], [2981, 272], [3015, 303]], "atoms_Å": "Si 0.000 0.000 0.000; C -0.014 -1.964 1.916; N -0.373 -0.615 1.554; C -0.716 0.203 2.687; H -0.842 -2.465 2.434; H 0.228 -2.546 1.027; H 0.856 -1.990 2.588; H -0.939 1.221 2.368; H 0.101 0.248 3.422; H -1.597 -0.193 3.209; C -0.575 2.556 -0.917; N -1.005 1.373 -0.218; C -2.427 1.328 0.008; H -1.030 2.639 -1.914; H 0.508 2.550 -1.041; H -0.846 3.462 -0.358; H -2.698 0.423 0.553; H -2.996 1.345 -0.933; H -2.762 2.188 0.603; C 2.335 0.350 -1.479; N 1.649 0.388 -0.214; C 2.390 1.050 0.827; H 1.742 -0.191 -2.214; H 3.302 -0.160 -1.382; H 2.538 1.359 -1.871; H 3.368 0.575 0.976; H 1.850 1.001 1.774; H 2.573 2.111 0.600; O -0.245 -1.196 -1.117; H -1.152 -1.335 -1.383"}}, {"species": "C2H4", "name": "ethylene", "formula": "C2H4", "smiles": "C=C", "spin": "singlet"}], "run_times": ["search over shapes, conformers and spins, with the learned potential OrbMol-v2, 3 runs (6 to 36 atoms): 14 to 253 s each on 4 vCPUs (AMD EPYC).", "PBE0-D3(BJ) relaxations and vibrations, in the DFT code, 2 runs (30 to 36 atoms): 81 to 259 s each on 16 vCPUs (AMD EPYC).", "single points in four functionals, with PBE0's charges and bond orders, in the DFT code, 3 runs (30 to 36 atoms): 73 to 210 s each on 16 vCPUs (AMD EPYC).", "PBE0-D3(BJ) relaxations and vibrations, in the DFT code (6 atoms): 10 s on 4 vCPUs (AMD EPYC).", "single points in four functionals, with PBE0's charges and bond orders, in the DFT code (6 atoms): 17 s on 4 vCPUs (AMD EPYC).", "CCSD(T) in a triple-zeta basis, and MP2 in a quadruple-zeta one, in the DFT code, 3 runs (30 to 36 atoms): 38 to 70 s each on one H200.", "CCSD(T) in a triple-zeta basis, and MP2 in a quadruple-zeta one, in the DFT code (6 atoms): 5 s on 4 vCPUs (AMD EPYC).", "search for the saddle point, with the learned potential OrbMol-v2 (36 atoms): 1,502 s on 4 vCPUs (AMD EPYC).", "PBE0-D3(BJ) saddle search and vibrations, in the DFT code (36 atoms): 582 s on 16 vCPUs (AMD EPYC)."]}